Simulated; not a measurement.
{"formula": "Sr2Ag2NpS5", "space_group": "C2/m", "property": "refractive index and optical absorption", "method": {"name": "r²SCAN by independent particles, moved to HSE06's gap, without excitons, local fields, phonons or spin–orbit coupling", "program": "dft", "known_error": "We have no test on magnets, and in our tests on 54 other crystals with direct gaps over 1.2 eV, it missed the refractive index measured below the gap by 3% on average."}, "notes": ["In a magnet one shift for all transitions is crude, and those within an ion's own shell, which colour many such crystals, are missing. With Np, spin–orbit coupling could lower the edge by anything from almost nothing to about 1.2 eV, and no value from this spectrum is corrected for that. If p, d or f levels of Np form a band edge, spin–orbit coupling mixes them, which can brighten a weak or forbidden transition, though not one that parity forbids, and can shrink the spread between polarisations. r²SCAN misplaces the f levels of Np, so the transitions from or to them are unreliable.", "Spin–orbit coupling, which is left out, splits a partly filled f shell, and may change the gap and this spectrum markedly.", "The onsets share the error of HSE06's gap. We have no test on such magnets, and in our tests on four magnetic dioxides of actinides HSE06 missed the measured gap by 0.3 eV on average.", "The remaining notes are on the crystal's structure and ground state.", "A partly filled 5f shell has several states in r²SCAN, and a calculation can end in one that is up to 0.1 eV per atom above the lowest, with another gap and another ranking of the magnetic orders.", "The ground state's moments on neptunium are the spins alone, without the orbital moments that spin–orbit coupling brings. The real moments on neptunium, and their order, may be quite different, or they may vanish.", "r²SCAN puts the filled 5f levels of neptunium too high and the empty ones too low, so the real gap may be much wider than r²SCAN's.", "r²SCAN can choose the wrong magnetic order, or give one to a crystal that really has none."], "caution": "Some of these results are doubtful; see the notes after them.", "structure": {"cell": {"a": 13.59, "b": 4.064, "c": 9.982, "beta": 120.72}, "sites": [["Ag", "4i", 0.407, 0, 0.6629], ["Sr", "4i", 0.1616, 0, 0.7298], ["Np", "2a", 0, 0, 0], ["S", "2d", 0, 0.5, 0.5], ["S", "4i", 0.1808, 0, 0.2871], ["S", "4i", 0.3901, 0, 0.063]], "relaxed_in": "r²SCAN", "starting_structure": "a calculated one, made by putting other elements into a structure from the Materials Project or the Crystallography Open Database and relaxing it with the learned potential PET-OMat"}, "values": {"refractive_index_at_long_wavelengths": 2.45, "electronic_permittivity": 6.02, "refractive_index_at_589_nm": 2.74, "refractive_index_at_589_nm_by_polarisation": {"at 21° from a": 2.63, "along b": 2.68, "at 52° from c": 2.89}, "birefringence_at_long_wavelengths": 0.113, "birefringence_at_589_nm": 0.261, "abbe_number": null, "onset_of_direct_absorption_at_1_per_μm_eV": 2.21, "onset_above_band_gap_eV": 0.41, "onset_of_direct_absorption_at_10_per_μm_eV": 2.45, "direct_absorption_at_589_nm_per_μm": 0.018, "efficiency_of_an_ideal_solar_cell_0.5_μm_thick_by_direct_absorption_percent": 14.4}, "ground_state": {"method": "r²SCAN", "program": "dft", "energy_above_hull_meV_per_atom": 0, "magnetic_order": "antiferromagnetic", "kind_of_order_is_decided_in_this_method": false}, "notes_on_the_results": {"notes": ["Every transition is moved up by 0.92 eV, which makes the least direct gap 2.09 eV, as in HSE06. The band gap in HSE06 is 1.80 eV, and without phonons nothing is absorbed between the two.", "The transition across r²SCAN's least direct gap is forbidden or nearly so: its Kane energy 2|p|²/m is under 0.01 eV. The first transition at that point whose mean Kane energy is 1 eV or more lies 1.55 eV higher.", "Some polarisation reaches 1 per μm at 2.18 eV, and at 2.31 eV all of them do, a spread of 0.13 eV. The first polarisation lies at 51° from a and the last at 27° from c, 84° apart.", "Up to 9 eV, the mean ε₂, smoothed by 0.1 eV, has peaks of 6.8 at 6.3 eV and 7.2 at 8.2 eV.", "Light of 589 nm lies above the direct gap, so the index there is the real part of a complex one, which we haven't tested and which can change fast with the wavelength. The mean index rises by 0.1595 from 656 to 486 nm, for an Abbe number of 10.9, which doesn't count, since the crystal absorbs at or near those wavelengths.", "Sunlight (AM1.5G) offers 19.7 mA/cm² above the band gap of 1.80 eV, of which a film 500 nm thick on a mirror, with no reflection at its front, absorbs 10.5 by direct transitions. With only the radiative loss of a perfect absorber with that gap, a film's efficiency would be 14.4%.", "The remaining notes are on the crystal's structure and ground state.", "The magnetic order is undecided, since the lowest states are too close to rank with confidence.", "The gap depends on the order: in r²SCAN and on the same k-points, another state, with a net moment of 3.0 μB per formula unit, has a gap that is 0.08 eV narrower."]}, "run_times": {"this_property": ["HSE06 single point with band energies (20 atoms, 25 k-points, bands at 9 k-points, spin-polarised): 20 min on 16 vCPUs (Intel Xeon).", "HSE06 single point with band energies (20 atoms, 25 k-points, bands at 9 k-points, spin-polarised): 14 min on 32 vCPUs (Intel Xeon).", "PBEsol+U single point, 2 runs (20 atoms, 10 k-points, spin-polarised): 18 to 60 s each on 4 vCPUs (Intel Xeon).", "PBEsol+U search for the lowest filling of the orbitals (20 atoms, 10 k-points, spin-polarised, light settings): 60 s on 4 vCPUs (AMD EPYC).", "r²SCAN single point with independent-particle optics, 2 runs (20 atoms, 96 k-points, spin-polarised): 57 s (1 k-point for the optics, 74 empty bands) and 12 min (132 empty bands, k·p interpolation between the k-points) on 16 vCPUs (AMD EPYC).", "Together these used 16 vCPU-hours."]}}